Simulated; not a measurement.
{"formula": "Mg2SnVO6", "space_group": "P1", "property": "infrared spectrum", "method": {"name": "r²SCAN+U (U = 1 eV on V), from the harmonic vibrations at Γ and the Born charges, with those charges from Berry phases, and with the electronic permittivity in HSE06", "program": "dft", "known_error": "In our tests of r²SCAN on 200 measured infrared and Raman lines of 41 crystals, half of the frequencies were within 1.6% and nine in ten within 7%, soft ones worst, but no intensity was compared with a measurement; none of those tests was on a magnet."}, "notes": ["In our tests HSE06's electronic permittivity was 5% below the measured one in MnO, and 7 to 25% below PBEsol+U's in four oxides.", "By symmetry, the optical modes are 27A, seen in both Raman and infrared spectra.", "Only a few kinds of bond are examined in naming a mode's motion, so it may also stretch others.", "The lines are at their harmonic, transverse frequencies. Stability away from Γ wasn't calculated. Intensities are areas, averaged over directions and for a mole of the formula as it's written. A relative one has the largest as 100. Only the main shares of the kinetic energy are given.", "The values leave out spin–orbit coupling.", "The remaining notes are on the crystal's structure and ground state.", "r²SCAN+U can choose the wrong magnetic order, or give one to a crystal that really has none.", "A U can give moments to a compound with one d electron that really has none, as it does the metal SrVO₃, and VO₂, whose ions really pair."], "caution": "Some of these results are doubtful; see the notes after them.", "values": {"infrared_active_lines": 27, "strongest_line_cm-1": 589, "its_intensity_km_per_mol": 991, "total_intensity_km_per_mol": 10016, "highest_polar_longitudinal_frequency_cm-1": 818, "lines": [{"frequency_cm-1": 205, "symmetry": "A", "relative_intensity": 27, "raman_active": true, "kinetic_energy": "Sn 45%, O 26%, Mg 21%"}, {"frequency_cm-1": 233, "symmetry": "A", "relative_intensity": 55, "raman_active": true, "kinetic_energy": "Sn 35%, O 30%, Mg 19%"}, {"frequency_cm-1": 248, "symmetry": "A", "relative_intensity": 21, "raman_active": true, "kinetic_energy": "O 42%, Sn 37%"}, {"frequency_cm-1": 267, "symmetry": "A", "relative_intensity": 77, "raman_active": true, "kinetic_energy": "O 45%, V 24%, Mg 19%"}, {"frequency_cm-1": 268, "symmetry": "A", "relative_intensity": 17, "raman_active": true, "kinetic_energy": "O 38%, Mg 37%"}, {"frequency_cm-1": 282, "symmetry": "A", "relative_intensity": 40, "raman_active": true, "kinetic_energy": "O 69%, Mg 23%"}, {"frequency_cm-1": 304, "symmetry": "A", "relative_intensity": 17, "raman_active": true, "kinetic_energy": "Mg 47%, O 43%"}, {"frequency_cm-1": 313, "symmetry": "A", "relative_intensity": 29, "raman_active": true, "kinetic_energy": "O 55%, Mg 30%"}, {"frequency_cm-1": 314, "symmetry": "A", "relative_intensity": 13, "raman_active": true, "kinetic_energy": "O 41%, Mg 39%, V 19%"}, {"frequency_cm-1": 318, "symmetry": "A", "relative_intensity": 13, "raman_active": true, "kinetic_energy": "O 64%, Mg 25%"}, {"frequency_cm-1": 327, "symmetry": "A", "relative_intensity": 28, "raman_active": true, "kinetic_energy": "O 42%, Mg 37%, V 19%"}, {"frequency_cm-1": 360, "symmetry": "A", "relative_intensity": 25, "raman_active": true, "kinetic_energy": "Mg 54%, O 43%"}, {"frequency_cm-1": 388, "symmetry": "A", "relative_intensity": 26, "raman_active": true, "kinetic_energy": "O 39%, Mg 32%, V 25%"}, {"frequency_cm-1": 400, "symmetry": "A", "relative_intensity": 40, "raman_active": true, "kinetic_energy": "O 59%, Mg 36%"}, {"frequency_cm-1": 404, "symmetry": "A", "relative_intensity": 21, "raman_active": true, "kinetic_energy": "Mg 36%, V 33%, O 26%"}, {"frequency_cm-1": 426, "symmetry": "A", "relative_intensity": 64, "raman_active": true, "kinetic_energy": "O 67%, Mg 17%"}, {"frequency_cm-1": 434, "symmetry": "A", "relative_intensity": 68, "raman_active": true, "kinetic_energy": "O 73%, Mg 21%"}, {"frequency_cm-1": 460, "symmetry": "A", "relative_intensity": 94, "raman_active": true, "kinetic_energy": "O 79%, Mg 16%"}, {"frequency_cm-1": 462, "symmetry": "A", "relative_intensity": 23, "raman_active": true, "kinetic_energy": "O 85%"}, {"frequency_cm-1": 488, "symmetry": "A", "relative_intensity": 63, "raman_active": true, "kinetic_energy": "O 87%"}, {"frequency_cm-1": 519, "symmetry": "A", "relative_intensity": 53, "raman_active": true, "kinetic_energy": "O 90%"}, {"frequency_cm-1": 540, "symmetry": "A", "relative_intensity": 5, "raman_active": true, "kinetic_energy": "O 97%"}, {"frequency_cm-1": 544, "symmetry": "A", "relative_intensity": 35, "raman_active": true, "kinetic_energy": "O 92%", "motion": "stretches V–O"}, {"frequency_cm-1": 589, "symmetry": "A", "relative_intensity": 100, "raman_active": true, "kinetic_energy": "O 87%", "motion": "stretches V–O"}, {"frequency_cm-1": 636, "symmetry": "A", "relative_intensity": 25, "raman_active": true, "kinetic_energy": "O 95%"}, {"frequency_cm-1": 643, "symmetry": "A", "relative_intensity": 28, "raman_active": true, "kinetic_energy": "O 95%"}, {"frequency_cm-1": 735, "symmetry": "A", "relative_intensity": 5, "raman_active": true, "kinetic_energy": "O 98%", "motion": "stretches V–O"}]}, "structure": {"cell": {"a": 5.107, "b": 5.133, "c": 5.451, "alpha": 62.19, "beta": 62.4, "gamma": 60.71}, "sites": [["Mg", "1a", 0, 0, 0], ["Mg", "1a", 0.4945, 0.5075, 0.5037], ["Sn", "1a", 0.791, 0.7901, 0.6346], ["V", "1a", 0.2914, 0.2998, 0.1275], ["O", "1a", 0.088, 0.4002, 0.8375], ["O", "1a", 0.1776, 0.9257, 0.3249], ["O", "1a", 0.3938, 0.6885, 0.8293], ["O", "1a", 0.5479, 0.2015, 0.32], ["O", "1a", 0.6745, 0.0974, 0.8292], ["O", "1a", 0.9088, 0.5825, 0.3209]], "relaxed_in": "r²SCAN+U (U = 1 eV on V)", "starting_structure": "a calculated one from the Alexandria database"}, "ground_state": {"method": "r²SCAN+U", "program": "dft", "energy_above_hull_meV_per_atom": 52, "magnetic_order": "ferromagnetic"}, "notes_on_the_results": {"notes": ["The second strongest line, at 460 cm⁻¹, is 94% as strong as the strongest, so a small error could make them change places.", "The Born charges, as means over directions and each element's atoms, are 2.09 for Mg, 4.67 for Sn, 5.03 for V and −2.31 for O. A line's dipole needn't follow from the mean Born charges, since their principal values run from −4.43 to −1.40 for O."]}, "run_times": {"this_property": ["r²SCAN+U finite-difference Γ-point phonons with their ground state (10 atoms, 6×6×6 k-mesh, spin-polarised): 11 min on 16 vCPUs (AMD EPYC).", "r²SCAN+U single point with Berry-phase polarisation, 61 runs (10 atoms, 448 k-points, spin-polarised): 18 to 59 s each on 16 vCPUs, summing to 35 min.", "HSE06 single point (10 atoms, 100 k-points, spin-polarised): 4.3 min on 16 vCPUs (AMD EPYC).", "HSE06 DFPT permittivity and Born charges with their ground state (10 atoms, 100 k-points, further k-points of its own for the field's response, spin-polarised): 5.7 min on 32 vCPUs (Intel Xeon).", "Together these used 16 vCPU-hours."]}}